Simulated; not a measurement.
{"formula": "Na2Ti3Cl8", "space_group": "C2/m", "property": "relaxed structure and formation energy", "method": {"name": "r²SCAN+U (U = 1.4 eV on Ti)", "program": "dft", "known_error": "On oxides and halides with a U in our tests, it missed measured formation enthalpies by 0.03 eV per atom and volumes by 1% on average. Its competing phases and elements may have used any of our builds. Put on one zero, their energies agreed within 0.13 meV per atom in nine of ten, but about one magnetic run in fifty ended in another state."}, "notes": ["The hull is built from a list of measured and predicted phases of these elements, in the same method. Most of those were relaxed by a learned potential and then loosely by DFT, which in a few left the potential's cell as it was.", "The energies of the metals with a U, and of O₂, F₂ and Cl₂, each have a shift that is fitted to measured formation enthalpies.", "A label such as Ti1 counts that element's sites, in the structure's order.", "The formation energy is relative to bcc Na, Ti's fitted energy and Cl₂'s fitted energy.", "In our tests on five chlorides and bromides, the gap in r²SCAN with a U was up to 1.5 eV too narrow.", "r²SCAN+U can choose the wrong magnetic order, or give one to a crystal that really has none.", "With a U, an order of the d orbitals can distort a crystal far more than it really does."], "caution": "Some of these results are doubtful; see the notes after them.", "structure": {"cell": {"a": 12.965, "b": 7.516, "c": 7.844, "beta": 123.5}, "sites": [["Na", "4i", 0.3413, 0, 0.5264], ["Ti", "2a", 0, 0, 0], ["Ti", "4e", 0.25, 0.25, 0], ["Cl", "4i", 0.0959, 0, 0.786], ["Cl", "4i", 0.3994, 0, 0.2213], ["Cl", "8j", 0.1605, 0.2384, 0.2216]], "relaxed_in": "r²SCAN+U (U = 1.4 eV on Ti)", "before_relaxation": {"source": "a measured one from the Crystallography Open Database", "space_group": "R-3m", "cell": {"a": 7.433, "c": 19.721}, "sites": [["Na", "6c", 0, 0, 0.3423], ["Ti", "9d", 0.5, 0, 0.5], ["Cl", "6c", 0, 0, 0.0947], ["Cl", "18h", 0.1594, 0.8406, 0.2399]]}}, "values": {"formation_energy_eV_per_atom": -1.935, "energy_above_hull_meV_per_atom": 3, "band_gap_eV": 2.08, "gap_is_direct": false, "least_direct_gap_eV": 2.2, "density_g_per_cm3": 2.47, "volume_Å3_per_atom": 24.51, "magnetic_order": "ferrimagnetic", "kind_of_order_is_decided_in_this_method": false, "net_moment_μB_per_formula_unit": 2.0, "dimensions_of_bonding": 3, "is_polar": false, "nearest_neighbours_Å": {"Ti–Cl": 2.56, "Na–Cl": 2.8}, "neighbours": {"Na": "6 Cl at 2.80 to 2.88 Å [NaCl₆ trigonal prism]", "Ti1": "6 Cl (4 at 2.56 and 2 at 2.58 Å) [TiCl₆ octahedron, angles 87 to 93°]", "Ti2": "6 Cl (4 at 2.57 and 2 at 2.58 Å) [TiCl₆ octahedron, angles 86 to 94°]", "Cl1": "3 Ti at 2.58 Å", "Cl2": "2 Ti at 2.57 Å and 2 Na at 2.81 and 2.88 Å", "Cl3": "2 Ti at 2.56 and 2.57 Å and 2 Na at 2.80 and 2.87 Å"}, "shortest_distances_of_other_pairs_Å": {"Ti–Ti": 3.75}, "lowest_mixture_of_other_formulas": [{"formula": "TiCl2", "space_group": "P-3m1", "share_of_atoms": 0.692, "formation_energy_eV_per_atom": -1.872, "structure_is_from": "the Materials Project"}, {"formula": "NaCl", "space_group": "Fm-3m", "share_of_atoms": 0.308, "formation_energy_eV_per_atom": -2.086, "structure_is_from": "the Materials Project"}], "energy_above_that_mixture_meV_per_atom": 3}, "measured": ["Measured at an unlisted temperature, in space group R-3m: a = 7.433 Å and c = 19.721 Å (Hinz et al., Angewandte Chemie (Edition international) 34, 71, 1995; COD 1535301). The relaxed volume is 1.3% larger. The relaxed crystal is less symmetric than the measured one: its cell's shape differs by strains of up to 0.9%, and its atoms are displaced by up to 0.01 Å.", "Measured on Na2Ti3Cl8 (R-3m): volume 24.20 Å³/atom (diffraction)."], "notes_on_the_results": {"notes": ["DFT reaches this structure both by itself and after a learned potential has taken the relaxation's first steps. No distortion of lower symmetry was looked for, except any that an order of spins or orbitals brings, so the crystal may be unstable against one.", "The crystal's structure is within 0.1 Å of space group R-3m.", "The crystal's relaxation began in space group R-3m with 13 atoms in the primitive cell, and didn't keep that symmetry.", "Through its 6 Cl, Na shares edges with 3 Na and 3 Ti, and corners with 6 Ti. Through its 6 Cl, each Ti shares edges with 2 Na and 4 Ti, and corners with 4 Na.", "No other structure of this formula was found to lie lower.", "The magnetic order is undecided, since the lowest states are too close to rank with confidence.", "Occupations of the d shells' natural orbitals, out of 1 for each spin, with U = 1.4 eV on Ti: Ti2, majority 0.98 × 2, 0.14, 0.13, 0.05 and minority 0.12 × 2, 0.04 × 2, 0.03; Ti1, majority 0.98 × 2, 0.14, 0.13, 0.04 and minority 0.13, 0.12, 0.04 × 3.", "The electrons with a U may settle in several states, and this is the lowest that a search found in this cell. The orbitals with a U have less symmetry than the starting structure, and the atoms were free to follow.", "The band gap runs from the top of the valence bands at the zone-boundary point k = (1, 0, −0.5) in the majority spin to the bottom of the conduction bands at Γ in the other. The least direct gap within one spin lies at Γ. Here k is in the reciprocal axes of the conventional cell."]}, "run_times": {"relaxation_and_ground_state": ["r²SCAN+U single point, 13 runs (spin-polarised): from 7 s (13 atoms, 16 k-points, light settings) to 24 s (13 atoms, 5×5×5 k-mesh) on 4 vCPUs (AMD EPYC), summing to 3.3 min.", "r²SCAN+U single point, 5 runs (spin-polarised): from 14 s (26 atoms, 25 k-points, light settings) to 21 s (26 atoms, 32 k-points, light settings) on 16 vCPUs (AMD EPYC), summing to 92 s.", "r²SCAN+U search for the lowest filling of the orbitals, 3 runs (13 atoms, spin-polarised, light settings): from 20 s (2×2×2 k-mesh) to 2.3 min (16 k-points) on 4 vCPUs (AMD EPYC), summing to 3.6 min.", "r²SCAN+U relaxation, 4 runs (spin-polarised): from 9 s (13 atoms, 4×4×4 k-mesh, 2 steps) to 41 s (26 atoms, 64 k-points, 4 steps) on 16 vCPUs (AMD EPYC), summing to 89 s.", "r²SCAN+U relaxation (13 atoms, 25 k-points, spin-polarised, 4 steps): 21 s on 4 vCPUs (AMD EPYC).", "r²SCAN+U single point (13 atoms, 3×3×3 k-mesh, light settings): 10 s on 4 vCPUs (AMD EPYC).", "r²SCAN+U single point with band energies, 2 runs (13 atoms, 128 k-points, spin-polarised): 11 s (bands at 21 k-points) and 24 s (bands at 84 k-points) on 16 vCPUs (AMD EPYC).", "Together these used 87 vCPU-minutes."]}}